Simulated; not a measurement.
{"formula": "Mg6RhSb2", "space_group": "P-62m", "property": "relaxed structure and formation energy", "method": {"name": "r²SCAN", "program": "dft", "known_error": "On compounds other than oxides and halides in our tests, it missed measured formation enthalpies by 0.06 eV per atom and volumes by 1.6% on average. Its competing phases and elements may have used any of our builds. Put on one zero, their energies agreed within 0.13 meV per atom in nine of ten, but about one magnetic run in fifty ended in another state."}, "notes": ["The values with spin–orbit coupling rest on a further run, with no atom moved. All the others leave it out.", "The hull is built from a list of measured and predicted phases of these elements, in the same method. Most of those were relaxed by a learned potential and then loosely by DFT, which in a few left the potential's cell as it was.", "In our tests the cohesive energies of 22 transition metals missed by 0.4 eV per atom on average, and a compound carries its elements' errors in proportion.", "The states at the Fermi level are averaged over about 0.1 eV.", "A label such as Mg1 counts that element's sites, in the structure's order.", "The formation energy is relative to hcp Mg, fcc Rh and rhombohedral Sb.", "Our list of phases has no other structure of this formula, so none was compared."], "structure": {"cell": {"a": 7.345, "c": 4.178}, "sites": [["Mg", "3f", 0.3729, 0, 0], ["Mg", "3g", 0.7657, 0, 0.5], ["Rh", "1a", 0, 0, 0], ["Sb", "2d", "1/3", "2/3", 0.5]], "relaxed_in": "r²SCAN", "before_relaxation": {"source": "a calculated one from the Alexandria database", "space_group": "P-62m", "cell": {"a": 7.742, "c": 3.816}, "sites": [["Mg", "3f", 0.3622, 0, 0], ["Mg", "3g", 0.7593, 0, 0.5], ["Rh", "1a", 0, 0, 0], ["Sb", "2d", "1/3", "2/3", 0.5]]}}, "values": {"formation_energy_eV_per_atom": -0.384, "energy_above_hull_meV_per_atom": 56, "cohesive_energy_eV_per_atom": 2.69, "band_gap_eV": 0.0, "states_at_fermi_level_per_eV_per_atom": 0.36, "unenhanced_sommerfeld_coefficient_mJ_per_K2_per_mol_of_atoms": 0.84, "density_g_per_cm3": 4.19, "volume_Å3_per_atom": 21.69, "magnetic_order": "none", "formation_energy_with_spin_orbit_eV_per_atom": -0.384, "band_gap_with_spin_orbit_eV": 0.0, "states_at_fermi_level_with_spin_orbit_per_eV_per_atom": 0.36, "dimensions_of_bonding": 3, "is_polar": false, "nearest_neighbours_Å": {"Mg–Rh": 2.71, "Mg–Sb": 2.88}, "neighbours": {"Mg1": "1 Rh at 2.74 Å, 4 Sb at 3.12 Å and 4 Mg at 3.18 Å", "Mg2": "2 Rh at 2.71 Å, 2 Sb at 2.88 Å and 6 Mg (2 at 2.98 and 4 at 3.18 Å)", "Rh": "9 Mg (6 at 2.71 and 3 at 2.74 Å) [tricapped trigonal prism]", "Sb": "9 Mg (3 at 2.88 and 6 at 3.12 Å)"}, "lowest_mixture_of_other_formulas": [{"formula": "Mg3Sb2", "space_group": "Ia-3", "share_of_atoms": 0.556, "formation_energy_eV_per_atom": -0.517, "structure_is_from": "the Materials Project"}, {"formula": "Mg2Rh", "space_group": "I4/mmm", "share_of_atoms": 0.256, "formation_energy_eV_per_atom": -0.429, "structure_is_from": "the Materials Project"}, {"formula": "Mg44Rh7", "space_group": "F-43m", "share_of_atoms": 0.189, "formation_energy_eV_per_atom": -0.228, "structure_is_from": "the Materials Project"}], "energy_above_that_mixture_meV_per_atom": 56}, "notes_on_the_results": {"notes": ["DFT reaches this structure both by itself and after a learned potential has taken the relaxation's first steps. No distortion of lower symmetry was looked for, except any that an order of spins or orbitals brings, so the crystal may be unstable against one.", "The Mg₃Sb₂ in the mixture lies 21 meV per atom below its usual form, which is in space group P-3m1 (COD 1539534).", "The relaxed crystal is itself among the listed phases, one from Alexandria.", "No lower state came from starting with parallel or opposed spins."]}, "run_times": {"relaxation_and_ground_state": ["The learned potential PET-MAD, first guess at the structure, which DFT may not use (9 atoms): 13 s on 4 vCPUs (AMD EPYC).", "r²SCAN single point, 9 runs (9 atoms): from 9 s (225 k-points, light settings) to 19 s (588 k-points) on 4 vCPUs (AMD EPYC), summing to 2.1 min.", "r²SCAN single point, 3 runs (18 atoms, spin-polarised, light settings): from 10 s (5×5×5 k-mesh) to 20 s (162 k-points) on 16 vCPUs (AMD EPYC), summing to 42 s.", "r²SCAN relaxation, 4 runs (9 atoms): from 15 s (112 k-points, 4 steps) to 36 s (250 k-points, 8 steps) on 4 vCPUs (AMD EPYC), summing to 97 s.", "r²SCAN relaxation (9 atoms, 588 k-points, 4 steps): 10 s on 16 vCPUs (AMD EPYC).", "r²SCAN single point with band energies (9 atoms, 270 k-points, bands at 120 k-points): 11 s on 16 vCPUs (AMD EPYC).", "r²SCAN single point with density of states (9 atoms, 112 k-points, 896-point k-mesh for the density of states): 14 s on 4 vCPUs (AMD EPYC).", "r²SCAN+SOC single point with density of states (9 atoms, 112 k-points, 896-point k-mesh for the density of states): 18 s on 16 vCPUs (AMD EPYC).", "Together these used 38 vCPU-minutes."]}}